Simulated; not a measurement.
{"formula": "BaTi0.905Sn0.095O3", "space_group": "Pm-3m", "property": "random alloy", "of": {"alloy": "BaTi1-xSnxO3", "x": 0.095}, "method": {"name": "r²SCAN on a special quasirandom cell of 105 atoms, at 0 K and without the entropy of mixing; the gap is HSE06's without spin–orbit coupling, self-consistent on one k-point, plus what a dense mesh adds in the end members, and with degenerate band edges averaged", "program": "The DFT code, and icet 4.0 for the arrangement", "known_error": "We have no test on such alloys, and in our tests on seven alloys with a gap and no moments, whose interaction parameters were between 0 and 0.25 eV, those lay 0.03 eV from measured or fitted values on average, usually above."}, "notes": ["In our tests two codes' mixing energies differed by up to 1.3 meV per atom, which here would be 0.08 eV in the interaction parameter.", "The cell holds only 2 Sn atoms, so it is a rough stand-in for a random alloy.", "The distances are means over each shared site's 6 nearest atoms in the structure that is given, and leave out any bond that the cell has formed since.", "Our list of phases has no other structure of this formula, so none was compared."], "caution": "Some of these results are doubtful; see the notes after them.", "structure": {"cell": {"a": 4.031}, "sites": [["Ba", "1a", 0, 0, 0], [{"Ti": 0.905, "Sn": 0.095}, "1b", 0.5, 0.5, 0.5], ["O", "3c", 0, 0.5, 0.5]], "relaxed_in": "r²SCAN", "starting_structure": "one between the relaxed BaTiO3 and BaSnO3, both begun in the structure of BaTiO3, which is a calculated one from the Materials Project"}, "values": {"band_gap_eV": null, "end_members_gaps_in_this_structure_eV": {"BaTiO3": 3.22, "BaSnO3": 2.51}, "mixing_energy_meV_per_atom": -7.2, "interaction_parameter_eV_per_shared_site": -0.415, "formation_energy_eV_per_atom": -3.318, "density_g_per_cm3": 6.08, "volume_Å3_per_atom": 13.1, "volume_above_vegards_law_percent": 1.8, "mean_lengths_of_the_given_structures_bonds_Å": {"Ti–O": 2.01, "Sn–O": 2.07}}, "ground_state": {"method": "r²SCAN", "program": "dft", "energy_above_hull_meV_per_atom": 1}, "notes_on_the_results": {"notes": ["The cell didn't keep the structure that is given, since the atoms of one kind of site moved 0.12 Å together, so its values are those of a distorted form.", "Its gap in HSE06 has no value. Taken as they stand, this cell's levels give 3.98 eV, but that is 0.8 eV above the line between the end members' gaps, which may come from a distortion that they weren't free to make, or from so small a cell's lack of the clusters that would narrow it.", "By a learned potential, BaTiO3 would distort in this structure and gain 8 meV per atom. Its energy and volume leave that out, while the alloy's cell was free to distort, so the mixing energy may be too low, and the departure from Vegard's law may be the distortion's.", "Among measured and predicted phases the hull is of BaTiO3 (R3m) and Ba2TiSnO6 (Fm-3m), and lies 8 meV per atom below the end members in this structure, from which the mixing energy is taken.", "The structure is the supercell's average, in BaTiO3's symmetry, and the atoms lie up to 0.15 Å from its sites. A learned potential took the relaxation's first steps, and DFT finished it.", "The formation energy is relative to bcc Ba, ω-Ti (lower in r²SCAN than its usual form), grey Sn and O₂ molecules."]}, "run_times": {"this_property": ["r²SCAN single point, 7 runs (5 atoms): from 2 s (686 k-points) to 8 s (168 k-points) on 4 vCPUs, summing to 38 s.", "r²SCAN relaxation, 4 runs (5 atoms): from 2 s (5×5×5 k-mesh, 2 steps) to 4 s (5×5×5 k-mesh, 6 steps) on 4 vCPUs, summing to 12 s.", "r²SCAN relaxation (105 atoms, 2×2×2 k-mesh, 7 steps): 15 min on 16 vCPUs (AMD EPYC).", "r²SCAN single point with band energies, 6 runs (5 atoms): from 1 s (128 k-points, bands at 4 k-points) to 4 s (21 k-points, bands at 2 k-points) on 4 vCPUs, summing to 16 s.", "r²SCAN single point with band energies (105 atoms, 1 k-point, bands at 2 k-points): 91 s on 16 vCPUs (AMD EPYC).", "The learned potential PET-MAD, first guess at the structure, which DFT may not use (5 atoms): 12 s on 4 vCPUs (Intel Xeon).", "The learned potential PET-MAD, relaxations of the shaken end members, with the choice of their supercell (105 atoms): 7.4 min on 4 vCPUs (AMD EPYC).", "HSE06 single point with band energies, 4 runs (5 atoms, bands at 2 k-points): from 15 s (21 k-points) to 27 s (128 k-points) on 16 vCPUs (AMD EPYC), summing to 79 s.", "icet and the learned potential PET-MAD, search for a special quasirandom structure, and its relaxation to start DFT from (105 atoms): 59 s on 4 vCPUs (Intel Xeon).", "r²SCAN+SOC single point with band energies, 2 runs (5 atoms, 21 k-points, bands at 2 k-points): 14 to 15 s each on 4 vCPUs (AMD EPYC).", "HSE06 single point with unfolded bands (105 atoms, 1 k-point, bands at 2 k-points): 22 min on 16 vCPUs (AMD EPYC).", "Together these used 11 vCPU-hours.", "Its runs, timed or not, include those on its pure end members."]}}